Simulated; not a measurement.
{"formula": "PaNp5S6", "space_group": "C2/m", "property": "relaxed structure and formation energy", "method": {"name": "r²SCAN", "program": "dft", "known_error": "On compounds of Pa to Cm in our tests, with or without rVV10, it missed over 50 measured formation enthalpies by 0.07 to 0.08 eV per atom and 147 volumes by 2.2% on average."}, "notes": ["A learned potential took the relaxation's first steps, and DFT finished it. No distortion of lower symmetry was looked for, except any that an order of spins or orbitals brings, so the crystal may be unstable against one.", "The values with spin–orbit coupling rest on a further run, with no atom moved and the spins started along c. All the others leave it out. With Pa to Cm we haven't tested the coupling's effect on the formation energy against measurement, and it can differ much between functionals and between programs.", "The hull is built from a list of measured and predicted phases of these elements, in the same method. Most of those were relaxed by a learned potential and then loosely by DFT, which in a few left the potential's cell as it was.", "In our tests the cohesive energies of Th to Cm missed by up to 1 eV per atom.", "The states at the Fermi level are averaged over about 0.1 eV.", "A label such as Np1 counts that element's sites, in the structure's order.", "Our list of phases has no other structure of this formula, so none was compared.", "Few compounds of Pa have been made, so a missing competing phase is likelier than usual.", "A partly filled 5f shell has several states in r²SCAN, and a calculation can end in one that is up to 0.1 eV per atom above the lowest, with another gap and another ranking of the magnetic orders. In our tests, r²SCAN's volumes for metals with moments on uranium, plutonium or americium ran from 6% too small to 15% too large.", "The moments on protactinium and neptunium are the spins alone, without the orbital moment, which opposes the spin and is usually as large or larger. The real moments on protactinium and neptunium, and their order, may be quite different, and in many such metals they vanish.", "Protactinium and neptunium have no stable isotopes, so this crystal is radioactive.", "DFT can miss strong correlation in the 5f bands of protactinium and neptunium, so the real states at the Fermi level may be quite different.", "r²SCAN can give a metal moments that are too large, or that the real one lacks, and can choose the wrong order."], "caution": "Some of these results are doubtful; see the notes after them.", "structure": {"cell": {"a": 6.867, "b": 11.967, "c": 6.871, "beta": 109.7}, "sites": [["Pa", "2a", 0, 0, 0], ["Np", "2d", 0, 0.5, 0.5], ["Np", "4g", 0, 0.3341, 0], ["Np", "4h", 0, 0.1676, 0.5], ["S", "4i", 0.2474, 0, 0.7499], ["S", "8j", 0.2519, 0.3341, 0.7518]], "relaxed_in": "r²SCAN", "before_relaxation": {"source": "a calculated one from the Alexandria database", "left_out_as_compressed": true, "compared_with": "the relaxed cell, which is over 3% larger"}}, "values": {"formation_energy_eV_per_atom": -2.016, "energy_above_hull_meV_per_atom": 2, "cohesive_energy_eV_per_atom": 5.84, "band_gap_eV": 0.0, "states_at_fermi_level_per_eV_per_atom": 0.61, "unenhanced_sommerfeld_coefficient_mJ_per_K2_per_mol_of_atoms": 1.44, "density_g_per_cm3": 10.05, "volume_Å3_per_atom": 22.15, "magnetic_order": "antiferromagnetic", "kind_of_order_is_decided_in_this_method": true, "net_moment_μB_per_formula_unit": 0.0, "formation_energy_with_spin_orbit_eV_per_atom": -1.949, "band_gap_with_spin_orbit_eV": 0.0, "states_at_fermi_level_with_spin_orbit_per_eV_per_atom": 0.66, "dimensions_of_bonding": 3, "is_polar": false, "nearest_neighbours_Å": {"Pa–S": 2.79, "Np–S": 2.81}, "neighbours": {"Pa": "6 S at 2.79 Å [PaS₆ octahedron]", "Np1": "6 S (4 at 2.81 and 2 at 2.82 Å) [NpS₆ octahedron]", "Np2": "6 S at 2.81 Å [NpS₆ octahedron]", "Np3": "6 S (4 at 2.81 and 2 at 2.82 Å) [NpS₆ octahedron]", "S1": "1 Pa at 2.79 Å and 5 Np (4 at 2.81 and 1 at 2.82 Å)", "S2": "1 Pa at 2.79 Å and 5 Np (4 at 2.81 and 1 at 2.82 Å)"}, "shortest_distances_of_other_pairs_Å": {"Pa–Np": 3.95, "Np–Np": 3.95}, "lowest_mixture_of_other_formulas": [{"formula": "PaNp3S4", "space_group": "Cmmm", "share_of_atoms": 0.667, "formation_energy_eV_per_atom": -1.992, "structure_is_from": "Alexandria"}, {"formula": "NpS", "space_group": "Fm-3m", "share_of_atoms": 0.333, "formation_energy_eV_per_atom": -2.067, "structure_is_from": "the Materials Project"}], "energy_above_that_mixture_meV_per_atom": 2}, "notes_on_the_results": {"notes": ["Through its 6 S, Pa shares edges with 12 Np, and corners with 6 Np. Through their 6 S, Np1 and Np3 each share edges with 2 Pa and 10 Np, and corners with 2 Pa and 4 Np (Np–S–Np 179°). Through its 6 S, Np2 shares edges with 3 Pa and 9 Np, and corners with 6 Np (Np–S–Np 179°).", "The formation energy is relative to tetragonal Pa, α-Np and orthorhombic S₈.", "The relaxed crystal is itself among the listed phases, one from Alexandria.", "In its magnetic order, a distortion strains the crystal by up to 0.6% and shifts atoms by up to 0.03 Å, which is averaged out in the structure that is given."]}, "run_times": {"relaxation_and_ground_state": ["The learned potential PET-OMat, first guess at the structure, which DFT may not use (12 atoms): 8 s on 4 vCPUs (AMD EPYC).", "r²SCAN single point (12 atoms, 36 k-points, spin-polarised): 5.9 min on 4 vCPUs (Intel Xeon).", "r²SCAN single point, 36 runs (spin-polarised): from 63 s (12 atoms, 5×5×5 k-mesh, light settings) to 26 min (24 atoms, 75 k-points, light settings) on 16 vCPUs, summing to 3.8 h.", "r²SCAN single point, 3 runs (24 atoms, spin-polarised): from 3.9 min (90 k-points, light settings) to 25 min (210 k-points) on 32 vCPUs (Intel Xeon), summing to 50 min.", "r²SCAN relaxation, 3 runs (spin-polarised): from 7.8 min (24 atoms, 90 k-points, 5 steps) to 21 min (24 atoms, 80 k-points, 5 steps) on 16 vCPUs (Intel Xeon), summing to 39 min.", "r²SCAN single point, with its SCF unconverged (24 atoms, 210 k-points, spin-polarised): 16 min on 16 vCPUs (Intel Xeon).", "r²SCAN single point with band energies, with its SCF unconverged (24 atoms, 210 k-points, bands at 244 k-points, spin-polarised): 16 min on 16 vCPUs (Intel Xeon).", "r²SCAN single point with band energies (24 atoms, 210 k-points, bands at 244 k-points, spin-polarised): 21 min on 32 vCPUs (Intel Xeon).", "r²SCAN single point with density of states (24 atoms, 48 k-points, 384-point k-mesh for the density of states, spin-polarised): 11 min on 16 vCPUs (Intel Xeon).", "r²SCAN+SOC single point with density of states (24 atoms, 48 k-points, 384-point k-mesh for the density of states): 85 min on 16 vCPUs (Intel Xeon).", "Together these used 144 vCPU-hours."]}}